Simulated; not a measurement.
{"formula": "NbWMo2", "space_group": "Immm", "property": "Bader charges", "method": {"name": "r²SCAN, with Bader's analysis of the density", "program": "our DFT code", "known_error": "In our tests on over 100 crystals, our DFT code's and VASP's mean charges of an element differed by 0.01 e in the median, and by about 0.3 e at most, in perchlorates, where our DFT code's match a calculation with all the electrons."}, "notes": ["A Bader charge is not an oxidation state: in a salt it's usually smaller, and in an alloy it also counts how the atoms share the space.", "Our own script averages the atoms' charges, and gives any maximum of the density on a bond between two like atoms of a non-metal or metalloid to those atoms.", "Electrons between the atoms, as in an electride, count as an atom's unless the density has a maximum there.", "The values leave out spin–orbit coupling."], "structure": {"cell": {"a": 3.188, "b": 4.526, "c": 8.994}, "sites": [["Nb", "2a", 0, 0, 0], ["W", "2c", 0.5, 0.5, 0], ["Mo", "4j", 0.5, 0, 0.2525]], "relaxed_in": "r²SCAN", "starting_structure": "a calculated one, made by putting other elements into a structure from the Materials Project or the Crystallography Open Database and relaxing it with the learned potential PET-OMat"}, "values": {"mean_charges_e": {"Nb": 0.7, "W": -0.43, "Mo": -0.13}, "mean_basin_volumes_Å3": {"Nb": 14.1, "W": 18.1, "Mo": 16.4}}, "ground_state": {"method": "r²SCAN", "program": "our DFT code", "energy_above_hull_meV_per_atom": 43, "magnetic_order": "none"}, "notes_on_the_results": {"notes": ["The remaining notes are on the crystal's structure and ground state.", "The crystal lies 43 meV per atom above another structure of this formula, one from OQMD in space group Fm-3m."]}, "run_times": {"this_property": ["Our DFT code, r²SCAN single point with Bader charges (4 atoms, 3,456 k-points): 33 s on 4 vCPUs (AMD EPYC)."]}}